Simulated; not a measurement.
{"formula": "Rb2Ag2MgBr6", "space_group": "C2/m", "property": "refractive index and optical absorption", "method": {"name": "r²SCAN+rVV10 by independent particles, moved to HSE06's gap, without excitons, local fields, phonons or spin–orbit coupling", "program": "dft", "known_error": "In our tests on 54 crystals with direct gaps over 1.2 eV, it missed the refractive index measured below the gap by 3% on average, while Abbe numbers were about a quarter too high, and absorption near the edge was often only half the measured."}, "notes": ["The onsets share the error of HSE06's gap. In our tests on 80 compounds of Cu or Ag, HSE06 missed the measured gap by 0.35 eV on average, and was usually too narrow.", "The remaining notes are on the crystal's structure and ground state.", "r²SCAN+rVV10 puts Cu's and Ag's filled d levels too high, so such a compound's gap is typically 1 to 2 eV too narrow, and can close."], "values": {"refractive_index_at_long_wavelengths": 1.84, "electronic_permittivity": 3.38, "refractive_index_at_589_nm": 1.89, "refractive_index_at_589_nm_by_polarisation": {"at 21° from c": 1.84, "along b": 1.89, "at 10° from a": 1.94}, "birefringence_at_long_wavelengths": 0.087, "birefringence_at_589_nm": 0.098, "abbe_number": 23, "onset_of_direct_absorption_at_1_per_μm_eV": 3.48, "onset_above_band_gap_eV": 0.25, "onset_of_direct_absorption_at_10_per_μm_eV": 4.49, "direct_absorption_at_589_nm_per_μm": 0, "efficiency_of_an_ideal_solar_cell_0.5_μm_thick_by_direct_absorption_percent": 1.2}, "structure": {"cell": {"a": 14.465, "b": 7.486, "c": 7.367, "beta": 120.96}, "sites": [["Rb", "4i", 0.2486, 0, 0.7004], ["Ag", "4i", 0.4187, 0, 0.2851], ["Mg", "2a", 0, 0, 0], ["Br", "4i", 0.2143, 0, 0.1286], ["Br", "8j", 0.0485, 0.245, 0.2952]], "relaxed_in": "r²SCAN+rVV10", "starting_structure": "a calculated one from the Alexandria database"}, "ground_state": {"method": "r²SCAN+rVV10", "program": "dft", "energy_above_hull_meV_per_atom": 69, "magnetic_order": "none"}, "notes_on_the_results": {"notes": ["Every transition is moved up by 0.69 eV, which makes the least direct gap 3.22 eV, as in HSE06. That is also its band gap.", "The transition across r²SCAN+rVV10's least direct gap, at Γ, is forbidden or nearly so: its Kane energy 2|p|²/m is under 0.01 eV. The first transition at that point whose mean Kane energy is 1 eV or more lies 0.20 eV higher.", "Some polarisation reaches 1 per μm at 3.43 eV, and at 4.04 eV all of them do, a spread of 0.62 eV. The first polarisation lies along b and the last perpendicular to the ab plane, 90° apart.", "Up to 10 eV, the mean ε₂, smoothed by 0.1 eV, has peaks of 1.6 at 5.2 eV and 4.6 at 7.8 eV."]}, "run_times": {"this_property": ["HSE06 single point with band energies (11 atoms, 3×3×3 k-mesh, bands at 5 k-points): 16 s on 16 vCPUs (Intel Xeon).", "r²SCAN+rVV10 single point with independent-particle optics (11 atoms, 60 k-points, 114 bands, k·p interpolation between the k-points): 95 s on 4 vCPUs (Intel Xeon).", "r²SCAN+rVV10 single point with independent-particle optics (11 atoms, 60 k-points, 1 k-point for the optics, 26 empty bands): 41 s on 4 vCPUs (Intel Xeon).", "Together these used 13 vCPU-minutes."]}}